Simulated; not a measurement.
{"formula": "CsBa(O2)2", "space_group": "I4_1/amd", "property": "magnetic ground state among collinear orders", "method": {"name": "r²SCAN", "program": "dft", "known_error": "On oxides and halides that come out as metals without a U in our tests, it told rightly whether a magnet has a net moment or is an antiferromagnet in 25 of 44, and gave moments to 32 of 38 that have no magnetic order. Its competing phases and elements may have used any of our builds. Put on one zero, their energies agreed within 0.13 meV per atom in nine of ten, but about one magnetic run in fifty ended in another state."}, "notes": ["The moments are spins alone, and a site's is that within a sphere whose radius is about 0.4 of its atom's shortest bond.", "r²SCAN can give a metal moments that are too large, or that the real one lacks, and can choose the wrong order."], "caution": "Some of these results are doubtful; see the notes after them.", "structure": {"origin_choice": 2, "cell": {"a": 6.56, "c": 11.287}, "sites": [["Cs", "4a", 0, 0.75, 0.125], ["Ba", "4b", 0, 0.25, 0.375], ["O", "16h", 0, 0.1446, 0.6133]], "relaxed_in": "r²SCAN", "starting_structure": "a calculated one from the Alexandria database"}, "values": {"magnetic_order": "ferromagnetic", "kind_of_order_is_decided_in_this_method": true, "net_moment_μB_per_formula_unit": 1.0, "magnetisation_T": 0.096, "site_moments_μB": {"O": 0.18}, "spin_polarisation_at_fermi_level_percent": -100, "whole_band_gap_of_the_insulating_spin_eV": 4.52, "list_of_orders": [{"order": "parallel spins", "energy_meV_per_magnetic_atom": 0}, {"order": "spins opposed in all of the O–O pairs at 3.19 Å and none at 3.67 Å", "energy_meV_per_magnetic_atom": 3.5}, {"order": "spins opposed in none of the O–O pairs at 3.19 Å and half at 3.67 Å", "energy_meV_per_magnetic_atom": 15.2}, {"order": "spins opposed in all of the O–O pairs at 3.19 Å and half at 3.67 Å", "energy_meV_per_magnetic_atom": 20}]}, "ground_state": {"method": "r²SCAN", "program": "dft", "energy_above_hull_meV_per_atom": 62}, "notes_on_the_results": {"notes": ["By their coarse meshes of k-points, the list's energies can be several meV off.", "The polarisation is averaged over about 0.1 eV, and is negative since it favours the minority spin.", "This is the lowest state found from nine collinear starts. The list's distances and energies, per O, are from rougher runs with fewer k-points, on the structure relaxed from parallel spins. With the two compared states relaxed and with the full k-points, the best other state lies 4.8 meV per O higher. The list leaves out further states, from +25 up.", "It is a half-metal, with its gap in the majority spin. The crystal's O₂ or O₃ groups have unpaired electrons, which r²SCAN spreads into a band. The superoxides of K, Rb and Cs are really insulators (Kováčik et al., 2012, arXiv:1206.1423), and this crystal may well be one too."]}}